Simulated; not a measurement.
{"formula": "Sr4Pt", "space_group": "Pm-3m", "property": "Bader charges", "method": {"name": "r²SCAN, with Bader's analysis of the density", "program": "our DFT code", "known_error": "In our tests on over 100 crystals, our DFT code's and VASP's mean charges of an element differed by 0.01 e in the median, and by about 0.3 e at most, in perchlorates, where our DFT code's match a calculation with all the electrons."}, "notes": ["Sites are numbered by element in the order of the structure's list, and are given only where an element's atoms differ by 0.05 e or more.", "A Bader charge is not an oxidation state: in a salt it's usually smaller, and in an alloy it also counts how the atoms share the space.", "Our own script averages the atoms' charges, and gives any maximum of the density on a bond between two like atoms of a non-metal or metalloid to those atoms.", "Electrons between the atoms, as in an electride, count as an atom's unless the density has a maximum there.", "The values leave out spin–orbit coupling."], "caution": "The crystal's structure or ground state is in some doubt; see the notes after the results.", "structure": {"cell": {"a": 6.059}, "sites": [["Sr", "1a", 0, 0, 0], ["Sr", "3c", 0, 0.5, 0.5], ["Pt", "1b", 0.5, 0.5, 0.5]], "relaxed_in": "r²SCAN", "starting_structure": "a calculated one from the Alexandria database"}, "values": {"mean_charges_e": {"Sr": 0.63, "Pt": -2.52}, "charges_of_unlike_sites_e": {"Sr1": -0.56, "Sr2": 1.03}, "mean_basin_volumes_Å3": {"Sr": 41.3, "Pt": 57.0}}, "ground_state": {"method": "r²SCAN", "program": "our DFT code", "energy_above_hull_meV_per_atom": 26, "magnetic_order": "none"}, "notes_on_the_results": {"notes": ["The remaining notes are on the crystal's structure and ground state.", "The crystal lies 26 meV per atom above another structure of this formula, one from Alexandria in space group Cmce."]}, "run_times": {"this_property": ["Our DFT code, r²SCAN single point with Bader charges (5 atoms, 500 k-points): 13 s on 4 vCPUs (Intel Xeon)."]}}